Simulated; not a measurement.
{"formula": "Cs2CaSnF6", "space_group": "Fm-3m", "property": "band gap", "method": {"name": "HSE06, without phonons or spin–orbit coupling, but for the values that name the coupling", "program": "dft"}, "notes": ["HSE06's band edges were sought on its k-mesh, at points where the ground state's bands lie at or near their edges, and where its own levels pointed to a narrower gap. So a place that symmetry doesn't fix is usually taken from those bands, and is only rough.", "The change that spin–orbit coupling makes to the gap is from HSE06 made self-consistent with it.", "Coordinates of k are in the reciprocal axes of the conventional cell."], "structure": {"cell": {"a": 9.258}, "sites": [["Cs", "8c", 0.25, 0.25, 0.25], ["Ca", "4a", 0, 0, 0], ["Sn", "4b", 0.5, 0.5, 0.5], ["F", "24e", 0.2428, 0, 0]], "relaxed_in": "r²SCAN", "starting_structure": "a calculated one from the Open Quantum Materials Database"}, "values": {"band_gap_eV": 5.36, "gap_type": "indirect", "valence_top_at": "L", "conduction_bottom_at": "near k = (0.43, 0, 0)", "least_direct_gap_eV": 5.64, "least_direct_gap_at": "L", "band_gap_with_spin_orbit_eV": 5.29, "least_direct_gap_with_spin_orbit_eV": 5.51}, "ground_state": {"method": "r²SCAN", "program": "dft", "energy_above_hull_meV_per_atom": 74, "band_gap_eV": 4.56, "band_gap_with_spin_orbit_eV": 4.48, "magnetic_order": "none"}, "notes_on_the_results": {"on_the_method": {"known_error": "In our tests on ten ionic halides to which it gave 4 to 6 eV, HSE06 was 1.1 to 2.6 eV narrower than the measured band gap."}}, "run_times": {"this_property": ["HSE06 single point with band energies, 2 runs (10 atoms): 16 s (16 k-points, bands at 2 k-points) and 17 s (3×3×3 k-mesh, bands at 5 k-points) on 16 vCPUs (Intel Xeon).", "HSE06+SOC single point with band energies (10 atoms, 16 k-points, bands at 2 k-points): 53 s on 16 vCPUs (Intel Xeon).", "Together these used 23 vCPU-minutes."]}}